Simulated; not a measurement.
{"formula": "ScNi", "space_group": "Cmcm", "property": "optical response and colour of a metal", "method": {"name": "r²SCAN", "program": "dft", "known_error": "In our tests on 21 metals, its reflectance near 633 nm missed the measured one by 4 percentage points in the median, but by 19 to 28 in copper, TiN and AuAl₂, and in an earlier test by 38 in VN."}, "notes": ["The spectrum is that of independent particles, without local fields or spin–orbit coupling. The free electrons' damping isn't calculated, but taken as 0.1 eV. The transitions between bands are smeared by 0.1 eV, and their lifetimes, which would smooth peaks and dips, are left out.", "A reflectance is a flat surface's at normal incidence, and the colour is that of its mirror reflection in daylight. They and ε are means over polarisations. The film is free-standing and has that mean ε, and the sunlight is AM1.5G. The sphere is far smaller than the wavelength, and a value for a range is a mean over photon energy. The dip is the lowest clear local minimum from 390 to 750 nm, and its place is only rough.", "The lowest plasmon is taken as the first energy at which ε₁ rises through zero with an ε₂ under 2, or under 5 if that zero is sharp. The strongest peak of energy loss can lie far higher. Over 8 eV ε₁ often grazes zero, so the plasmon can be many eV wide, and another zero could have counted. Its energy hasn't been tested against measurement."], "values": {"unscreened_plasma_energy_of_free_electrons_eV": 4.51, "least_unscreened_plasma_energy_over_polarisations_eV": 3.07, "polarisation_of_plasmon_and_onset": "along c", "lowest_plasmon_eV": 11.71, "interband_onset_eV": null, "reflectance_percent": {"450 nm": 49, "550 nm": 55, "633 nm": 54, "650 nm": 55}, "permittivity_at_633_nm": {"ε1": -0.88, "ε2": 19}, "dip_in_reflectance": {"wavelength_nm": 450, "reflectance_percent": 49}, "interband_ε2": {"0.5 eV": 38, "0.75 eV": 33, "1 eV": 34, "1.25 eV": 30, "1.5 eV": 25, "2 eV": 19, "3 eV": 15, "5 eV": 7.7}, "plasmonic_quality_−ε1/ε2_at_633_nm": 0.05, "colour_CIELAB": {"L*": 79, "a*": -1, "b*": 5, "C*": 5}, "sunlight_absorbed_by_an_opaque_piece_percent": 41, "daylight_through_a_10_nm_film_percent": 25, "width_of_hyperbolic_range_eV": 0.0, "absorption_of_a_small_sphere_in_water_um2_per_um3": {"400 to 700 nm": 16, "700 to 1350 nm": 5.4}, "mean_interband_ε2_from_800_to_2500_nm": 32}, "structure": {"cell": {"a": 3.351, "b": 9.387, "c": 4.148}, "sites": [["Sc", "4c", 0, 0.1399, 0.25], ["Ni", "4c", 0, 0.424, 0.25]], "relaxed_in": "r²SCAN", "starting_structure": "a calculated one from the Alexandria database"}, "ground_state": {"method": "r²SCAN", "program": "dft", "energy_above_hull_meV_per_atom": 27, "magnetic_order": "none"}, "notes_on_the_results": {"notes": ["The free electrons' plasma energy is 4.51 eV (4.6 along a, 3.1 along b and 5.6 along c). The plasmon is given for light polarised along c, where the crystal conducts best. That polarisation's ε₁ first rises through zero at 2.60 eV, but with an ε₂ of 12 that is too damped to count as a plasmon. The lowest zero that is sharp, or has little loss, is the plasmon at 11.71 eV.", "Up to 8 eV, the mean ε₂ of the transitions between bands has a local peak of 39 at 0.6 eV. For light polarised along c, the ε₂ of the transitions between bands is already over 1 at 0.3 eV, the lowest energy that is looked at, so no onset is given. A clear window, in which it stays under 1 just above the plasmon, is looked for only where the plasmon lies under 5 eV.", "At 633 nm, by axis, ε is −3.2 + 17i along a, 1.3 + 24i along b and −0.73 + 17i along c. Depending on the polarisation, it reflects 55% along a, 56% along b and 52% along c, a contrast of 4 points.", "The absorption of a small sphere of it in water has no strong, clear peak between 0.5 and 5 eV, but rises to 62 μm² per μm³ by 5 eV. The sphere's plasmon needs ε₁ near −3.5 and a small ε₂.", "From 0.38 eV to 2.07 eV, ε₁ is negative for one polarisation and positive for another, and that is the widest of several such stretches. But to count as hyperbolic it has to be larger in size than ε₂ in both, and no such range is 0.05 eV wide. Within that stretch it comes nearest at 0.88 eV, where ε is −11 + 47i along a, 19 + 37i along b and −18 + 22i along c.", "The remaining notes are on the crystal's structure and ground state.", "The crystal lies 27 meV per atom above another structure of this formula, a measured one (COD 1523178) in space group Pm-3m."]}, "run_times": {"this_property": ["r²SCAN single point with independent-particle optics (4 atoms, 900 k-points, 450-point k-mesh for the optics, 71 bands, k·p interpolation between the k-points): 72 s on 4 vCPUs (Intel Xeon)."]}}